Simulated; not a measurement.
{"formula": "Ca2TiSiO6", "space_group": "Fm-3m", "property": "Seebeck coefficient against doping and temperature", "of": {"carriers": "electrons"}, "method": {"name": "Boltzmann equation at a constant relaxation time, on r²SCAN's bands with spin–orbit coupling", "program": "The DFT code and BoltzTraP2 26.3.1"}, "notes": ["BoltzTraP2 interpolated the bands from 61 k-points that symmetry leaves distinct, and misses further points near the edges by about 1 meV.", "Each mass is that of one parabolic band with as many electrons and the same conductivity or Seebeck coefficient.", "While one sign of carrier conducts, the coefficient depends on how the relaxation time changes with energy, and not on its length. The second set of values has scattering in proportion to the density of states, which in doped crystals missed measurements by more, nearly always falling short, and sometimes had the wrong sign.", "Doping only moves the Fermi level in the static crystal's bands, which is crude at 10²¹ per cm³. Phonon drag and polarons are left out, and whether the crystal can be so doped or so heated isn't calculated.", "The remaining notes are on the crystal's structure and ground state.", "The measured crystal that matches it was made under high pressure, and may be only metastable at normal pressure.", "The gap in r²SCAN is typically 20 to 30% too narrow, by our tests."], "caution": "Some of these results are doubtful; see the notes after them.", "values": {"net_doping_per_cm3": [1e+18, 1e+19, 1e+20, 1e+21], "seebeck_coefficient_microvolt_per_K": {"300 K": [-665, -468, -276, -117], "600 K": [-769, -571, -374, -189], "900 K": [-820, -622, -424, -231]}, "seebeck_coefficient_with_scattering_by_density_of_states_microvolt_per_K": {"300 K": [-583, -386, -201, -63], "600 K": [-695, -497, -302, -128], "900 K": [-756, -558, -360, -174]}, "conductivity_over_relaxation_time_1e18_per_ohm_m_s": {"300 K": [0.02, 0.2, 1.9, 18], "600 K": [0.017, 0.17, 1.7, 16], "900 K": [0.015, 0.15, 1.5, 14]}, "fermi_level_above_the_conduction_band_bottom_eV": {"300 K": [-0.13, -0.07, 0.0, 0.09], "600 K": [-0.33, -0.21, -0.08, 0.06], "900 K": [-0.55, -0.37, -0.19, 0.01]}, "conductivity_mass_in_electron_masses": {"300 K": [1.4, 1.4, 1.5, 1.6], "600 K": [1.6, 1.6, 1.6, 1.7], "900 K": [1.9, 1.9, 1.9, 2.0]}, "seebeck_mass_in_electron_masses": {"300 K": [3.8, 3.8, 3.9, 4.4], "600 K": [4.2, 4.2, 4.3, 4.4], "900 K": [4.2, 4.2, 4.2, 4.2]}, "highest_power_factor_over_relaxation_time_1e10_W_per_m_K2_s": {"300 K": 25, "600 K": 58, "900 K": 77}, "doping_at_that_power_factor_per_cm3": {"300 K": 1e+21, "600 K": 1e+21, "900 K": 1e+21}, "seebeck_coefficient_at_that_power_factor_microvolt_per_K": {"300 K": -117, "600 K": -189, "900 K": -231}, "gap_of_these_bands_eV": 2.86}, "structure": {"cell": {"a": 7.413}, "sites": [["Ca", "8c", 0.25, 0.25, 0.25], ["Ti", "4a", 0, 0, 0], ["Si", "4b", 0.5, 0.5, 0.5], ["O", "24e", 0.2605, 0, 0]], "relaxed_in": "r²SCAN", "starting_structure": "a measured one from the Crystallography Open Database"}, "ground_state": {"method": "r²SCAN", "program": "dft", "energy_above_hull_meV_per_atom": 82, "magnetic_order": "none"}, "notes_on_the_results": {"notes": ["The bands have a gap of 2.86 eV, against a gap of 2.88 eV without spin–orbit coupling.", "Within 0.3 eV of their bottom, the conduction bands have minima at Γ (one valley, shared by 2 bands) and at Γ (one valley, 0.03 eV higher).", "The highest power factor is sought among the dopings of 10¹⁷ to 10²¹ per cm³ that give the coefficient the carriers' own sign, and leave the Fermi level within 0.5 eV of the gap. At 300, 600 and 900 K it is still rising at one of those limits."], "on_the_method": {"known_error": "In our only tests with gaps over 1 eV in r²SCAN, on three oxides and TiCoSb, whose gaps reach 2.2 eV, it fell short of all 14 measured coefficients, typically by a third."}}, "run_times": {"this_property": ["r²SCAN+SOC single point with band energies, 2 runs (10 atoms, 5×5×5 k-mesh): 8 s (bands at 2 k-points) and 14 s (bands at 20 k-points) on 4 vCPUs (AMD EPYC).", "r²SCAN+SOC single point with band energies (10 atoms, 5×5×5 k-mesh, bands at 59 k-points): 11 s on 16 vCPUs (AMD EPYC).", "BoltzTraP2, band interpolation and Boltzmann transport (10 atoms, 9 bands, 61 irreducible k-points): 8 s on 4 vCPUs (Intel Xeon).", "BoltzTraP2, band interpolation and search for valleys (10 atoms, 9 bands, 61 irreducible k-points): 4 s on 4 vCPUs (Intel Xeon).", "Together these used 5.2 vCPU-minutes."]}}